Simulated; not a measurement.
{"formula": "Mg4IrGa", "space_group": "I4/mcm", "property": "orbital make-up of the electronic states", "method": {"name": "r²SCAN, with Löwdin's projections of the states", "program": "our DFT code", "known_error": "In our tests on 61 crystals, our DFT code and VASP agreed within 0.05 eV on a centre and 1 point on a share nine times in ten, but another choice of orbitals often changes a share by 10 to 60% of itself, and typically moves a centre by 0.1 eV, or by 0.3 for an early metal's d and 0.7 for a metal's p."}, "notes": ["Our DFT code projects the states on free atoms' orbitals, made orthogonal by Löwdin's method, and our own script averages over energy, so counts and shares are approximate.", "A shell's centre is the mean energy of the middle 80% of its filled states, over all its element's atoms, and its marks are the means around their 10% and 90% points. Its count includes its share of the bonds, so a formally empty shell has one too.", "Energies are from the Fermi level, and states are counted down to −12 eV, or −17 for Ga 4s and Ga 4p. A shell may have gaps between its marks, so its centre is a mean and needn't be a level. Weight in a distant band can pull a mark far out, and the centre too.", "Densities of states are of both spins, and are converged to about 5%, except beside narrow peaks and in dips. Those at the Fermi level are averaged over about 0.1 eV, so beside a steep edge they take in its tail.", "These states are calculated without spin–orbit coupling, which would split Ir 5d."], "caution": "Some of these results are doubtful; see the notes after them.", "values": {"filled_shells": {"Ir 5d": {"electrons_per_atom": 8.7, "centre_eV": -2.69, "lower_mark_eV": -3.9, "upper_mark_eV": -1.2}, "Ga 4s": {"electrons_per_atom": 1.5, "centre_eV": -7.0, "lower_mark_eV": -8.5, "upper_mark_eV": -3.5}, "Ga 4p": {"electrons_per_atom": 3.4, "centre_eV": -2.85, "lower_mark_eV": -5.3, "upper_mark_eV": -0.5}}, "states_at_the_fermi_level_per_eV_per_atom": 0.38, "mean_states_per_eV_per_atom_in_ranges_from_the_fermi_level": {"−1.5 to 0 eV": 0.41, "−0.3 to 0 eV": 0.43, "0 to 0.3 eV": 0.32, "0 to 1.5 eV": 0.37}, "shares_at_the_fermi_level_percent": {"Ga 4p": 24, "Ir 5d": 21, "Ga 4s": 2, "the rest": 53}, "states_at_the_fermi_level_per_eV_per_atom_of_its_element": {"Ir 5d": 0.47, "Ga 4s": 0.046, "Ga 4p": 0.54}}, "structure": {"cell": {"a": 6.557, "c": 10.737}, "sites": [["Mg", "16l", 0.1711, 0.6711, 0.1388], ["Ir", "4a", 0, 0, 0.25], ["Ga", "4c", 0, 0, 0]], "relaxed_in": "r²SCAN", "starting_structure": "a calculated one from the Alexandria database"}, "ground_state": {"method": "r²SCAN", "program": "our DFT code", "energy_above_hull_meV_per_atom": 69, "magnetic_order": "none"}, "notes_on_the_results": {"notes": ["Within 1.5 eV of the Fermi level the density of states, per eV and atom and averaged over about 0.1 eV, is highest (0.45) at −0.20 eV. Within 1.5 eV of the Fermi level it is lowest (0.31) at +0.25 eV.", "The rest of the states lies in shells that aren't named, such as most elements' outer s, or in no orbital, as between the atoms. At the Fermi level it is so large that the named shells are a poor description. Most metals' empty p shells aren't projected on, so their neighbours' counts and shares take in part of that weight."]}, "run_times": {"this_property": ["Our DFT code, r²SCAN single point with density of states (12 atoms, 7×7×7 k-mesh, 12×12×12 k-mesh for the density of states): 22 s on 16 vCPUs (AMD EPYC)."]}}